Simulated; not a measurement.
{"formula": "YCu2", "space_group": "Imma", "property": "relaxed structure and ground state", "method": {"name": "SCAN", "program": "VASP 6.6.1", "in_general": "The crystal is relaxed with density functional theory in VASP, a plane-wave PAW code, using SCAN, a meta-GGA functional, with spin. DFT starts from a learned potential's guess (PET-MAD or PET-OMat) where that lies near the starting structure, and from the starting structure too where the guess goes far. A few collinear magnetic orders are tried wherever a moment survives, and the relaxation keeps the starting symmetry unless such an order lowers it. All this is at 0 K, for perfectly ordered crystals, without zero-point energy, spin–orbit coupling, a Hubbard U or long-range dispersion forces. VASP gives the energies, forces and stresses, and our own optimiser moves the atoms and the cell, with the stress corrected for the finite cutoff."}, "values": {"volume_Å3_per_atom": 17.43, "density_g_per_cm3": 6.86, "formation_energy_eV_per_atom": -0.298, "band_gap_eV": 0.0, "magnetic_order": "none"}, "structure": {"cell": {"a": 4.26, "b": 6.869, "c": 7.149}, "sites": [["Y", "4e", 0, 0.25, 0.0438], ["Cu", "8h", 0, 0.0536, 0.6652]], "relaxed_in": "SCAN", "starting_structure": "a measured one from the Crystallography Open Database", "before_relaxation": {"space_group": "Imma", "cell": {"a": 4.308, "b": 6.891, "c": 7.303}, "sites": [["Y", "4e", 0, 0.25, 0.046], ["Cu", "8h", 0, 0.052, 0.662]]}}, "measured": ["Measured at an unlisted temperature: a = 4.308 Å, b = 6.891 Å and c = 7.303 Å (Kejriwal and Ryba, Acta Crystallographica 16, 853, 1963; COD 2310298). The relaxed volume is 3.5% smaller. In the measured cell, the relaxed fractional coordinates put every atom within 0.03 Å of its measured place."], "notes_on_the_results": {"notes": ["Relaxed YCu₂: space group Imma, 6 atoms in the primitive cell, 17.43 Å³ per atom, 6.86 g/cm³", "Neighbours: Y has 12 Cu at 2.93 to 3.10 Å and 4 Y (2 at 3.49 and 2 at 3.64 Å). Cu has 4 Cu (2 at 2.45, 1 at 2.47 and 1 at 2.70 Å) and 6 Y at 2.93 to 3.10 Å.", "Formation energy: −0.298 eV per atom, from hcp Y (space group P6_3/mmc, ferromagnetic in SCAN, unlike the real metal) and fcc Cu (space group Fm-3m).", "Magnetism: no moments. No lower state came from starting with parallel spins.", "Band gap (SCAN): none, so it is a metal. The density of states at the Fermi level, averaged over about 0.1 eV, is 0.58 per eV per atom."]}, "run_times": {"this_calculation": ["VASP, SCAN single point, 3 runs (6 atoms, light settings): from 3.0 min (256 k-points) to 6.9 min (256 k-points, spin-polarised) on 4 vCPUs (AMD EPYC), summing to 13 min.", "VASP, SCAN single point (6 atoms, 500 k-points): 4.0 min on 16 vCPUs (AMD EPYC).", "The learned potential PET-OMat, finite-difference Hessian to precondition DFT's relaxation, 2 runs (6 atoms): 8 s each on 4 vCPUs (AMD EPYC).", "VASP, SCAN relaxation, 2 runs (6 atoms): 14 min (500 k-points, 5 steps) and 15 min (180 k-points, 8 steps) on 16 vCPUs.", "VASP, SCAN single point with band energies (6 atoms, 500 k-points, bands at 228 k-points): 7.0 min on 16 vCPUs (Intel Xeon).", "Together these used 12 vCPU-hours."]}}